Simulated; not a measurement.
{"formula": "LaHP2O7·3H2O", "space_group": "Aea2", "property": "orbital make-up of the electronic states", "method": {"name": "r²SCAN+rVV10, with Löwdin's projections of the states", "program": "our DFT code", "known_error": "In our tests on 61 crystals, our DFT code and VASP agreed within 0.05 eV on a centre and 1 point on a share nine times in ten, but another choice of orbitals often changes a share by 10 to 60% of itself, and typically moves a centre by 0.1 eV, or by 0.3 for an early metal's d and 0.7 for a metal's p."}, "notes": ["Our DFT code projects the states on free atoms' orbitals, made orthogonal by Löwdin's method, and our own script averages over energy, so counts and shares are approximate.", "A shell's centre is the mean energy of the middle 80% of its filled states, over all its element's atoms, and its marks are the means around their 10% and 90% points. Its count includes its share of the bonds, so a formally empty shell has one too.", "What a shell has below the lowest energy that is counted, as in the 2s bands of N, O and F, is left out, so its count can be short.", "Energies are from the valence-band top, and states are counted down to −12 eV. A shell may have gaps between its marks, so its centre is a mean and needn't be a level. Weight in a distant band can pull a mark far out, and the centre too.", "The shares of the highest filled and the lowest empty state are means over any states that are degenerate with them. Those within 0.3 eV can differ, since a flatter band nearby can outweigh that state.", "The rest of the states lies in shells that aren't named, such as most elements' outer s, or in no orbital, as between the atoms. Most metals' empty p shells aren't projected on, so their neighbours' counts and shares take in part of that weight.", "The d shell of La is wide enough to take in part of the neighbours' states, so its weight in the filled states can be too high.", "The f shell of La is empty in the free atom, so its count is mixed in from other states, and its weight in the filled states depends much on the projection.", "r²SCAN puts the empty f levels of La too low, so their share of the lowest empty states can be too high.", "The remaining notes are on the crystal's structure and ground state.", "The gap in r²SCAN+rVV10 is typically 20 to 30% too narrow, by our tests."], "values": {"filled_shells": {"La 5d": {"electrons_per_atom": 1.1, "centre_eV": -3.2, "lower_mark_eV": -5.9, "upper_mark_eV": -1.0}, "La 4f": {"electrons_per_atom": 0.2, "centre_eV": -2.12, "lower_mark_eV": -5.1, "upper_mark_eV": -0.5}, "H 1s": {"electrons_per_atom": 0.4, "centre_eV": -6.49, "lower_mark_eV": -7.9, "upper_mark_eV": -3.5}, "P 3p": {"electrons_per_atom": 1.1, "centre_eV": -5.1, "lower_mark_eV": -8.7, "upper_mark_eV": -2.3}, "O 2p": {"electrons_per_atom": 5.0, "centre_eV": -2.83, "lower_mark_eV": -6.8, "upper_mark_eV": -0.6}}, "shares_within_0.3_eV_of_the_valence_band_top_percent": {"O 2p": 96, "La 5d": 1, "La 4f": 1, "the rest": 2}, "shares_within_0.3_eV_of_the_conduction_band_bottom_percent": {"La 4f": 96, "La 5d": 2, "O 2p": 1, "the rest": 1}, "shares_of_the_highest_filled_state_percent": {"O 2p": 96, "La 5d": 1, "the rest": 2}, "shares_of_the_lowest_empty_state_percent": {"La 4f": 56, "H 1s": 14, "La 5d": 2, "O 2p": 1, "the rest": 27}}, "structure": {"cell": {"a": 13.551, "b": 18.19, "c": 6.769}, "sites": [["La", "8b", 0.0701, 0.2077, 0.0026], ["H", "8b", 0.0856, 0.3852, 0.0797], ["H", "8b", 0.0461, 0.3812, 0.861], ["H", "8b", 0.114, 0.0501, 0.772], ["H", "8b", 0.0848, 0.114, 0.6299], ["H", "8b", 0.159, 0.0673, 0.2104], ["H", "8b", 0.2106, 0.1365, 0.2984], ["H", "8b", 0.2612, -0.0362, 0.2015], ["P", "8b", 0.1392, 0.4227, 0.503], ["P", "8b", 0.1648, 0.2694, 0.4958], ["O", "8b", 0.0386, 0.4039, 0.5809], ["O", "8b", 0.0451, 0.3566, 0.9891], ["O", "8b", 0.0968, 0.2559, 0.671], ["O", "8b", 0.0975, 0.273, 0.3146], ["O", "8b", 0.1177, 0.1034, 0.7545], ["O", "8b", 0.1412, 0.4505, 0.2918], ["O", "8b", 0.1477, 0.1182, 0.2499], ["O", "8b", 0.1934, 0.4782, 0.6423], ["O", "8b", 0.2098, 0.3517, 0.5196], ["O", "8b", 0.2475, 0.2201, 0.9792]], "relaxed_in": "r²SCAN+rVV10", "starting_structure": "a measured one from the Crystallography Open Database"}, "ground_state": {"method": "r²SCAN+rVV10", "program": "our DFT code", "energy_above_hull_meV_per_atom": 19, "magnetic_order": "none"}, "run_times": {"this_property": ["Our DFT code, r²SCAN+rVV10 single point with density of states (80 atoms, 48 k-points, 324-point k-mesh for the density of states): 6.3 min on 16 vCPUs (Intel Xeon)."]}}